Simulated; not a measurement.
{"formula": "ScAsS3", "space_group": "Pnma", "property": "point defect", "of": {"defect": "interstitial S"}, "method": {"name": "HSE06 supercell at one k-point, with the atoms held where r²SCAN+rVV10 left them after a search in PBEsol, and corrected for its size", "program": "VASP 6.6.1, with our DFT code for the band gap and the permittivities, and pydefect 0.10.1 for the correction"}, "notes": ["Charges from +4 to −2 were calculated, in a supercell of 60 atoms whose images lie 9.5 Å apart. There, at one mean-value k-point, away from Γ, VASP relaxed 23 defect structures with PBEsol, and then, with r²SCAN+rVV10, the best at each charge that the defect held. A relaxation stops, often at its first step in the second functional, once it is predicted to gain under 4 meV more in the first or 8 meV in the second, and that gain is counted. One that runs out of steps may have up to 50 meV left. The size correction (after Kumagai and Oba) uses a static permittivity of 14 to 21 by axis.", "VASP then ran HSE06 on six of the defect's structures and on the perfect cell, with the atoms held. Those are the states that were stable in r²SCAN or might become so, and the hybrid hasn't tested any other charge. The valence-band top is the perfect cell's highest level, moved by r²SCAN's step from its k-point to the true top, and the gap of 1.6 eV is HSE06's by our DFT code.", "Only its likeliest places were calculated, so a lower one may have been missed. Only the nearest neighbours are listed, so longer bonds may be left out."], "caution": "The crystal's structure or ground state is in some doubt; see the notes after the results.", "values": {"host_band_gap_eV": 1.59, "stable_charges": [2, 0], "transition_levels": [{"charges": "+2/0", "above_valence_band_eV": 0.77, "below_conduction_band_eV": 0.82}]}, "structure": {"cell": {"a": 9.532, "b": 3.614, "c": 12.889}, "sites": [["Sc", "4c", 0.1503, 0.25, 0.0364], ["As", "4c", 0.0607, 0.25, 0.639], ["S", "4c", 0.1624, 0.25, 0.478], ["S", "4c", 0.304, 0.25, 0.2062], ["S", "4c", 0.4926, 0.25, 0.6183]], "relaxed_in": "r²SCAN+rVV10", "starting_structure": "a calculated one from the Alexandria database"}, "ground_state": {"method": "r²SCAN+rVV10", "program": "our DFT code", "energy_above_hull_meV_per_atom": 48, "magnetic_order": "none"}, "notes_on_the_results": {"notes": ["As the Fermi level rises through the gap, the defect's charge goes from +2 to 0. (+2/0) lies 0.77 eV above the valence-band top and 0.82 eV below the conduction-band bottom. It takes more than one electron at once (negative U), and there the charge +1 lies 0.15 eV higher. No negative state was found to be stable in the gap (though the crossing (0/−2) lies only 0.38 eV inside the conduction band).", "Counting from the valence-band top, the study from r²SCAN+rVV10's energies, in the same gap, has (+2/0) at 0.77 eV.", "At a charge of 0, it has 1 S at 2.03 Å, and one S atom has moved 1.0 Å away from it. At a charge of +2, it has 2 S at 2.04 to 2.10 Å, and 3 As atoms have moved 0.7 to 0.9 Å away from it.", "The remaining notes are on the crystal's structure and ground state.", "At its size, the gap in r²SCAN+rVV10 is typically 20 to 40% too narrow, by our tests, and can be under half the real one."], "on_the_method": {"known_error": "This sort of defect wasn't checked systematically, but donors' levels deeper than 0.1 eV were 0.3 eV from measured ones on average, and anion vacancies' 0.5 eV."}}, "run_times": {"this_property": ["Our DFT code, r²SCAN single point, 2 runs (20 atoms): 14 s (20 k-points) and 29 s (84 k-points) on 4 vCPUs (AMD EPYC).", "Our DFT code, r²SCAN single point with band energies (20 atoms, 20 k-points, bands at 66 k-points): 11 s on 16 vCPUs (AMD EPYC).", "Our DFT code, r²SCAN single point with band energies, 5 runs (20 atoms): from 13 s (20 k-points, bands at 5 k-points) to 19 s (20 k-points, bands at 14 k-points) on 4 vCPUs (AMD EPYC), summing to 83 s.", "Our DFT code, HSE06 single point with band energies (20 atoms, 48 k-points, bands at 2 k-points): 2.0 min on 32 vCPUs (AMD EPYC).", "Our DFT code, r²SCAN DFPT Γ-point phonons, permittivity and Born charges with their ground state (20 atoms, 60 k-points, further k-points of its own for the field's response): 2.6 min on 16 vCPUs (AMD EPYC).", "pydefect, finite-size charge corrections, 29 runs: 2 to 4 s each on 4 vCPUs, summing to 71 s.", "Its runs, timed or not, include those on the perfect crystal, and the semilocal search for the defect's structures."]}}